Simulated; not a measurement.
{"material": "Cd on InAs(001)", "family": "semiconductors under one contact", "design": {"semiconductor": "InAs", "face": "(001)", "contact": "Cd"}, "name": "Cd on InAs(001)", "semiconductor": "InAs", "semiconductor_face": "(001)", "contact": "Cd", "contact_structure": "hcp", "contact_space_group": "P6_3/mmc", "spin": "none, so any magnetic order is left out", "terminating_element": null, "segregated_element": null, "method": "Periodic cells of alternating semiconductor and contact, each with two interfaces and its own orientation of the contact, which takes the strain. The learned potential PET-MAD chose each cell's endings and arrangement. Our DFT code then relaxed all but the semiconductor's middle in r²SCAN (PAW, 480 eV). A barrier joins r²SCAN's Fermi level to the bulk's HSE06 band edges through the electrostatic potential in that middle, with spin–orbit coupling in the valence edge. It and the interface energy are means of the cell's two interfaces. The interface energy is against the bulk semiconductor and the strained contact, whose strain energy is the learned potential's, at the chemical potentials given, which are in the middle of any range that is left free, and against the pure element for any added atoms. That with no reservoir has each cell at the potentials that favour it least, of those that the two crystals allow. A relaxation has settled once its forces are under 0.12 eV/Å and the next step promises under 0.03 eV, or once they are under 0.35 eV/Å and two steps have gained under 0.03 eV.", "check_against_measurements": {"summary": "The calculated electron barriers were compared with 84 published values, for cleanly laid metals and a few silicides on 16 semiconductors, and their difference between two semiconductors under one contact was 0.42 eV off (root mean square), or 0.38 eV without two partly finished cases. Diamond, SiC, GaN and ZnO were then set aside, as their barriers had been 0.6 to 1.2 eV off in separate checks of changing the contact, and on the other eleven it was 0.30 eV off, against 0.58 eV for predicting none, with barriers that were 0.16 eV too low on average, and nearly 0.4 eV on ZnS, ZnTe and CdTe. The difference between two contacts on one III–V crystal was worse than predicting none, and so was that between two nitrides or other such compounds on Si or Ge. On Ge, counting a later comparison, six of the seven contacts that were calculated under 0.35 eV measure 0.49 to 0.60. The ordered alloys, InAs, GaSb, AlSb, AlP, BP, BAs, BeTe, CdSe, the polar faces of CdS, compound contacts on any of these but Si and Ge, hole barriers, interface energies and the effect of changing the face are unchecked.", "properties": {"electron barrier": {"bar": "missed, with an error in a change of 0.42 eV, against a bar of 0.40 and 1.50 for predicting no change, once two partly finished cases are counted", "least_change_taken_as_resolved": "0.45 eV"}}, "failed": {"a barrier's change between two contacts on one III–V crystal": "an error in a change of 0.22 eV, against a bar of 0.40 and 0.17 for predicting no change", "a barrier's change between two nitrides or other such compounds on Si or Ge": "an error in a change of 0.36 eV, against a bar of 0.40 and 0.26 for predicting no change"}}, "notes": ["arsenic's chemical potential is against its layers as r²SCAN relaxed them, which lie much further apart than in grey arsenic", "every interface is clean and at 0 K; the search lets the outer 3 to 4 Å of each crystal mix, which for a reactive metal can take up most or all of the contact, as that may be only 11 Å thick", "the search is short and can miss the lowest arrangement, and the barriers have no image lowering or band bending", "the k-mesh is shifted to leave out the zone's centre, so states at a band's very edge aren't sampled; a negative barrier means that the Fermi level lies in the band, and its size is rough", "VASP supplied the band edges' small steps from the k-mesh to the true extrema, and the spin–orbit shift"], "caution": "Some of these results are doubtful; see the notes after them.", "electron_barrier_eV": -0.23, "hole_barrier_eV": 0.48, "hse06_band_gap_eV": 0.25, "interface_energy_J_per_m2": 0.4, "interface_energy_with_no_reservoir_J_per_m2": 0.57, "values_are": "means over the cells", "cells_without_a_result": 0, "barrier_standard_error_eV": 0.09, "barrier_standard_error_is": "from these cells' scatter", "chemical_potentials_against_the_elements_eV": {"In": -0.39, "As": -0.39, "Cd": 0.0}, "cells": [{"contact_face": "(0001)", "contact_strains_percent": [3.0, -0.9], "area_angstrom2": 93.3, "formula": "As45Cd46In40", "electron_barrier_eV": -0.1, "hole_barrier_eV": 0.35, "interface_energy_J_per_m2": 0.33, "k_mesh": [4, 2, 1], "largest_force_eV_per_angstrom": 0.058, "relaxation_settled": true, "thickest_mixed_layer_angstrom": 0.0, "contact_atoms": 46, "contact_atoms_over_3.6_angstrom_from_the_semiconductors": 36, "structure_from_the_learned_potential": {"lattice_angstrom": [[4.319, 4.319, 0.0], [-12.957, 8.638, 0.0], [-6.771, 2.165, 37.774]], "species": ["Cd", "Cd", "Cd", "Cd", "Cd", "Cd", "Cd", "Cd", "Cd", "Cd", "Cd", "Cd", "Cd", "Cd", "Cd", "Cd", "Cd", "As", "As", "As", "As", "As", "In", "In", "In", "In", "In", "As", "As", "As", "As", "As", "In", "In", "In", "In", "In", "As", "As", "As", "As", "As", "In", "In", "In", "In", "In", "As", "As", "As", "As", "As", "In", "In", "In", "In", "In", "As", "As", "As", "As", "As", "In", "In", "In", "In", "In", "As", "As", "As", "As", "As", "In", "In", "In", "In", "In", "As", "As", "As", "As", "As", "In", "In", "In", "In", "In", "As", "As", "As", "As", "As", "In", "In", "In", "In", "In", "As", "As", "As", "As", "As", "Cd", "Cd", "Cd", "Cd", "Cd", "Cd", "Cd", "Cd", "Cd", "Cd", "Cd", "Cd", "Cd", "Cd", "Cd", "Cd", "Cd", "Cd", "Cd", "Cd", "Cd", "Cd", "Cd", "Cd", "Cd", "Cd", "Cd", "Cd", "Cd"], "cartesian_positions_angstrom": [[-5.103, 3.99, -17.099], [-8.658, 7.554, -17.062], [-3.617, 9.008, -17.07], [-0.049, 5.458, -17.054], [-11.51, 8.279, -16.931], [2.797, 4.715, -16.899], [0.685, 2.502, -16.771], [-5.825, 6.84, -16.657], [-9.404, 10.495, -16.66], [-2.896, 6.171, -16.617], [-2.2, 3.255, -16.622], [-6.498, 9.766, -16.521], [-0.053, 4.287, -14.39], [-8.613, 8.646, -14.367], [-4.091, 4.344, -14.374], [4.302, 4.3, -14.341], [-4.578, 8.594, -14.345], [0.011, 6.472, -13.036], [-8.643, 6.463, -13.015], [-0.002, 2.15, -12.968], [-8.634, 10.783, -12.942], [-4.318, 6.463, -12.944], [-2.13, 6.497, -11.456], [-2.178, 2.142, -11.451], [-6.502, 6.44, -11.443], [-6.454, 10.796, -11.433], [2.152, 2.151, -11.425], [-6.478, 8.617, -9.933], [-2.157, 4.319, -9.945], [2.156, 4.315, -9.914], [-10.798, 8.629, -9.907], [-2.159, 8.625, -9.904], [-4.305, 4.321, -8.399], [-4.329, 8.623, -8.393], [-8.632, 8.633, -8.393], [-0.01, 4.318, -8.398], [4.314, 4.315, -8.387], [-0.001, 2.16, -6.866], [-8.638, 6.47, -6.87], [-8.637, 10.791, -6.864], [0.001, 6.478, -6.87], [-4.318, 6.47, -6.861], [-6.478, 10.797, -5.344], [-2.16, 6.478, -5.344], [-6.478, 6.478, -5.344], [2.16, 2.16, -5.344], [-2.16, 2.16, -5.344], [-10.797, 8.638, -3.818], [-6.478, 4.319, -3.818], [-6.478, 8.638, -3.818], [2.16, 4.319, -3.818], [-2.16, 4.319, -3.818], [-4.319, 8.638, -2.29], [0.0, 4.319, -2.29], [-4.319, 4.319, -2.29], [-8.638, 8.638, -2.29], [0.0, 0.0, -2.29], [-8.638, 6.478, -0.764], [0.0, 6.478, -0.764], [-4.319, 6.478, -0.764], [-8.638, 10.797, -0.764], [0.0, 2.16, -0.764], [-2.16, 6.478, 0.764], [2.16, 2.16, 0.764], [-2.16, 2.16, 0.764], [-6.478, 6.478, 0.764], [-6.478, 10.797, 0.764], [-6.478, 4.319, 2.29], [2.16, 4.319, 2.29], [-2.16, 4.319, 2.29], [-6.478, 8.638, 2.29], [-10.797, 8.638, 2.29], [0.0, 4.319, 3.818], [-8.638, 8.638, 3.818], [0.0, 0.0, 3.818], [-4.319, 4.319, 3.818], [-4.319, 8.638, 3.818], [0.0, 6.478, 5.344], [-8.638, 10.797, 5.344], [0.0, 2.16, 5.344], [-4.319, 6.478, 5.344], [-8.638, 6.478, 5.344], [2.154, 2.153, 6.872], [-6.479, 6.48, 6.865], [-6.478, 10.809, 6.869], [-2.156, 2.167, 6.869], [-2.16, 6.481, 6.871], [-6.482, 8.644, 8.384], [2.154, 4.321, 8.39], [-6.468, 4.324, 8.395], [-2.143, 4.322, 8.404], [-10.812, 8.637, 8.417], [-4.321, 8.647, 9.894], [-8.634, 8.661, 9.912], [-4.305, 4.308, 9.915], [-8.668, 12.927, 9.932], [0.015, 4.348, 9.931], [0.002, 2.158, 11.428], [-8.636, 6.487, 11.429], [-4.28, 6.489, 11.426], [-0.019, 6.497, 11.499], [-8.659, 10.78, 11.508], [-6.452, 6.421, 12.783], [-2.145, 2.335, 12.822], [-10.841, 10.536, 12.87], [-6.461, 10.822, 12.841], [-2.174, 6.63, 12.904], [-9.714, 8.341, 15.073], [-0.308, 3.288, 15.08], [-12.613, 8.997, 15.128], [-6.16, 4.598, 15.184], [-4.704, 9.692, 15.183], [-3.246, 3.976, 15.177], [-4.06, 6.804, 15.235], [1.832, 5.399, 15.497], [-6.908, 7.572, 15.459], [-7.591, 10.45, 15.495], [-1.042, 6.085, 15.556], [-10.445, 11.193, 15.648], [-2.237, 7.311, 18.142], [0.647, 6.618, 18.126], [-4.408, 5.15, 18.093], [-1.554, 4.404, 18.172], [1.312, 3.706, 18.183], [-8.695, 11.653, 18.093], [-5.788, 10.895, 18.112], [-0.755, 1.579, 18.149], [-10.884, 9.403, 18.151], [-8.019, 8.71, 18.112], [-5.101, 8.018, 18.088], [-7.286, 5.813, 18.094]]}, "structure_relaxed_in_r2scan": {"lattice_angstrom": [[4.319, 4.319, 0.0], [-12.957, 8.638, 0.0], [-6.763, 2.167, 37.693]], "species": ["Cd", "Cd", "Cd", "Cd", "Cd", "Cd", "Cd", "Cd", "Cd", "Cd", "Cd", "Cd", "Cd", "Cd", "Cd", "Cd", "Cd", "As", "As", "As", "As", "As", "In", "In", "In", "In", "In", "As", "As", "As", "As", "As", "In", "In", "In", "In", "In", "As", "As", "As", "As", "As", "In", "In", "In", "In", "In", "As", "As", "As", "As", "As", "In", "In", "In", "In", "In", "As", "As", "As", "As", "As", "In", "In", "In", "In", "In", "As", "As", "As", "As", "As", "In", "In", "In", "In", "In", "As", "As", "As", "As", "As", "In", "In", "In", "In", "In", "As", "As", "As", "As", "As", "In", "In", "In", "In", "In", "As", "As", "As", "As", "As", "Cd", "Cd", "Cd", "Cd", "Cd", "Cd", "Cd", "Cd", "Cd", "Cd", "Cd", "Cd", "Cd", "Cd", "Cd", "Cd", "Cd", "Cd", "Cd", "Cd", "Cd", "Cd", "Cd", "Cd", "Cd", "Cd", "Cd", "Cd", "Cd"], "cartesian_positions_angstrom": [[-5.109, 3.981, -17.079], [-8.663, 7.566, -17.062], [-3.615, 9.008, -17.064], [-0.044, 5.444, -17.065], [-11.521, 8.272, -16.981], [2.791, 4.713, -16.932], [0.681, 2.507, -16.809], [-5.81, 6.845, -16.687], [-9.399, 10.495, -16.685], [-2.906, 6.16, -16.639], [-2.211, 3.242, -16.584], [-6.503, 9.756, -16.51], [-0.047, 4.272, -14.407], [-8.581, 8.657, -14.38], [-4.039, 4.342, -14.373], [4.331, 4.313, -14.384], [-4.565, 8.597, -14.363], [0.004, 6.464, -13.033], [-8.648, 6.472, -13.009], [-0.006, 2.144, -12.962], [-8.639, 10.8, -12.955], [-4.324, 6.464, -12.946], [-2.135, 6.503, -11.457], [-2.185, 2.138, -11.452], [-6.506, 6.438, -11.444], [-6.461, 10.808, -11.44], [2.154, 2.155, -11.431], [-6.481, 8.624, -9.938], [-2.16, 4.32, -9.945], [2.155, 4.314, -9.908], [-10.801, 8.636, -9.904], [-2.161, 8.627, -9.896], [-4.304, 4.321, -8.398], [-4.335, 8.626, -8.394], [-8.63, 8.635, -8.398], [-0.014, 4.316, -8.4], [4.314, 4.317, -8.387], [-0.001, 2.16, -6.867], [-8.638, 6.473, -6.872], [-8.638, 10.792, -6.867], [-0.0, 6.477, -6.872], [-4.319, 6.473, -6.865], [-6.478, 10.797, -5.344], [-2.16, 6.478, -5.344], [-6.478, 6.478, -5.344], [2.16, 2.16, -5.344], [-2.16, 2.16, -5.344], [-10.797, 8.638, -3.818], [-6.478, 4.319, -3.818], [-6.478, 8.638, -3.818], [2.16, 4.319, -3.818], [-2.16, 4.319, -3.818], [-4.319, 8.638, -2.29], [0.0, 4.319, -2.29], [-4.319, 4.319, -2.29], [-8.638, 8.638, -2.29], [0.0, 0.0, -2.29], [-8.638, 6.478, -0.764], [0.0, 6.478, -0.764], [-4.319, 6.478, -0.764], [-8.638, 10.797, -0.764], [0.0, 2.16, -0.764], [-2.16, 6.478, 0.764], [2.16, 2.16, 0.764], [-2.16, 2.16, 0.764], [-6.478, 6.478, 0.764], [-6.478, 10.797, 0.764], [-6.478, 4.319, 2.29], [2.16, 4.319, 2.29], [-2.16, 4.319, 2.29], [-6.478, 8.638, 2.29], [-10.797, 8.638, 2.29], [0.0, 4.319, 3.818], [-8.638, 8.638, 3.818], [0.0, 0.0, 3.818], [-4.319, 4.319, 3.818], [-4.319, 8.638, 3.818], [0.0, 6.478, 5.344], [-8.638, 10.797, 5.344], [0.0, 2.16, 5.344], [-4.319, 6.478, 5.344], [-8.638, 6.478, 5.344], [2.154, 2.147, 6.874], [-6.479, 6.475, 6.868], [-6.477, 10.809, 6.873], [-2.156, 2.165, 6.871], [-2.16, 6.478, 6.874], [-6.481, 8.64, 8.382], [2.153, 4.317, 8.388], [-6.473, 4.321, 8.395], [-2.151, 4.319, 8.404], [-10.811, 8.636, 8.42], [-4.325, 8.634, 9.909], [-8.627, 8.662, 9.923], [-4.313, 4.307, 9.928], [-8.672, 12.919, 9.94], [0.013, 4.34, 9.934], [-0.019, 2.154, 11.431], [-8.634, 6.482, 11.427], [-4.289, 6.48, 11.448], [-0.03, 6.49, 11.496], [-8.648, 10.778, 11.519], [-6.468, 6.39, 12.82], [-2.164, 2.327, 12.847], [-10.854, 10.551, 12.864], [-6.441, 10.828, 12.863], [-2.176, 6.577, 12.934], [-9.72, 8.326, 15.139], [-0.312, 3.28, 15.058], [-12.598, 9.012, 15.203], [-6.126, 4.621, 15.288], [-4.676, 9.71, 15.208], [-3.234, 3.968, 15.231], [-4.028, 6.821, 15.259], [1.825, 5.396, 15.524], [-6.881, 7.578, 15.5], [-7.584, 10.435, 15.488], [-1.058, 6.072, 15.597], [-10.447, 11.194, 15.623], [-2.225, 7.329, 18.129], [0.658, 6.623, 18.077], [-4.389, 5.165, 18.047], [-1.551, 4.391, 18.166], [1.319, 3.702, 18.171], [-8.702, 11.655, 18.037], [-5.794, 10.908, 18.095], [-0.749, 1.597, 18.095], [-10.901, 9.402, 18.13], [-8.027, 8.721, 18.094], [-5.11, 8.02, 18.036], [-7.299, 5.812, 18.095]]}}, {"contact_face": "(0001)", "contact_strains_percent": [0.9, -2.9], "area_angstrom2": 111.9, "formula": "As48Cd61In42", "electron_barrier_eV": -0.42, "hole_barrier_eV": 0.67, "interface_energy_J_per_m2": 0.44, "k_mesh": [4, 2, 1], "largest_force_eV_per_angstrom": 0.071, "relaxation_settled": true, "thickest_mixed_layer_angstrom": 0.0, "contact_atoms": 61, "contact_atoms_over_3.6_angstrom_from_the_semiconductors": 45, "structure_from_the_learned_potential": {"lattice_angstrom": [[-8.638, 0.0, 0.0], [-4.319, -12.957, 0.0], [-3.515, -3.836, 35.502]], "species": ["Cd", "Cd", "Cd", "Cd", "Cd", "Cd", "Cd", "Cd", "Cd", "Cd", "Cd", "Cd", "Cd", "Cd", "Cd", "Cd", "Cd", "Cd", "Cd", "Cd", "Cd", "Cd", "Cd", "As", "As", "As", "As", "As", "As", "In", "In", "In", "In", "In", "In", "As", "As", "As", "As", "As", "As", "In", "In", "In", "In", "In", "In", "As", "As", "As", "As", "As", "As", "In", "In", "In", "In", "In", "In", "As", "As", "As", "As", "As", "As", "In", "In", "In", "In", "In", "In", "As", "As", "As", "As", "As", "As", "In", "In", "In", "In", "In", "In", "As", "As", "As", "As", "As", "As", "In", "In", "In", "In", "In", "In", "As", "As", "As", "As", "As", "As", "In", "In", "In", "In", "In", "In", "As", "As", "As", "As", "As", "As", "Cd", "Cd", "Cd", "Cd", "Cd", "Cd", "Cd", "Cd", "Cd", "Cd", "Cd", "Cd", "Cd", "Cd", "Cd", "Cd", "Cd", "Cd", "Cd", "Cd", "Cd", "Cd", "Cd", "Cd", "Cd", "Cd", "Cd", "Cd", "Cd", "Cd", "Cd", "Cd", "Cd", "Cd", "Cd", "Cd", "Cd", "Cd"], "cartesian_positions_angstrom": [[-4.322, -0.467, -14.423], [-8.628, -8.114, -14.432], [-7.182, -5.556, -14.312], [-2.881, -3.016, -14.209], [-10.071, -5.566, -14.19], [-5.768, -3.01, -14.246], [-10.113, -10.756, -14.249], [-7.186, -10.745, -14.14], [-5.747, -8.138, -14.001], [-2.861, -8.144, -13.986], [-7.203, -0.411, -14.036], [-1.448, -0.426, -13.986], [-4.317, -10.767, -13.71], [-8.633, -3.068, -13.574], [-4.322, -5.484, -13.494], [-8.641, -12.291, -11.725], [-8.655, -9.346, -11.734], [-6.258, -6.482, -11.465], [-2.413, -6.477, -11.42], [-1.875, -2.172, -11.429], [-6.771, -2.183, -11.438], [-11.514, -10.809, -11.208], [-5.777, -10.795, -11.216], [-6.476, -4.337, -10.033], [-2.152, -4.322, -10.017], [-6.51, -8.604, -9.967], [-10.774, -8.615, -9.96], [-2.174, -0.039, -9.965], [-6.461, -0.053, -9.973], [-4.32, -4.298, -8.487], [-8.63, -4.354, -8.482], [-4.33, -8.603, -8.366], [-8.639, -0.042, -8.357], [-8.638, -8.611, -8.32], [-4.318, -0.04, -8.33], [-8.637, -6.446, -6.864], [-8.636, -2.217, -6.892], [-4.318, -6.43, -6.894], [-4.319, -2.203, -6.869], [-8.638, -10.807, -6.876], [-4.318, -10.8, -6.899], [-6.478, -10.797, -5.344], [-6.478, -6.478, -5.344], [-10.797, -10.797, -5.344], [-2.16, -6.478, -5.344], [-2.16, -2.16, -5.344], [-6.478, -2.16, -5.344], [-6.478, -8.638, -3.818], [-6.478, -4.319, -3.818], [-10.797, -8.638, -3.818], [-2.16, -4.319, -3.818], [-2.16, 0.0, -3.818], [-6.478, 0.0, -3.818], [0.0, 0.0, -2.29], [-4.319, -8.638, -2.29], [-4.319, 0.0, -2.29], [-8.638, -8.638, -2.29], [-8.638, -4.319, -2.29], [-4.319, -4.319, -2.29], [-4.319, -10.797, -0.764], [-4.319, -6.478, -0.764], [-8.638, -10.797, -0.764], [-8.638, -6.478, -0.764], [-8.638, -2.16, -0.764], [-4.319, -2.16, -0.764], [-6.478, -2.16, 0.764], [-10.797, -10.797, 0.764], [-2.16, -2.16, 0.764], [-6.478, -10.797, 0.764], [-6.478, -6.478, 0.764], [-10.797, -6.478, 0.764], [-6.478, 0.0, 2.29], [-10.797, -8.638, 2.29], [-2.16, 0.0, 2.29], [-6.478, -8.638, 2.29], [-6.478, -4.319, 2.29], [-2.16, -4.319, 2.29], [-4.319, -4.319, 3.818], [-4.319, 0.0, 3.818], [-8.638, -4.319, 3.818], [0.0, 0.0, 3.818], [-4.319, -8.638, 3.818], [-8.638, -8.638, 3.818], [-4.319, -2.16, 5.344], [-8.638, -10.797, 5.344], [-8.638, -2.16, 5.344], [-4.319, -10.797, 5.344], [-4.319, -6.478, 5.344], [-8.638, -6.478, 5.344], [-2.161, -6.473, 6.859], [-2.16, -2.157, 6.856], [-6.477, -6.469, 6.861], [-6.481, -2.152, 6.864], [-10.803, -10.793, 6.865], [-6.475, -10.794, 6.863], [-2.165, -4.313, 8.401], [-6.4, -8.632, 8.398], [-2.153, -0.004, 8.4], [-6.473, -4.312, 8.413], [-6.556, 0.006, 8.414], [-10.816, -8.629, 8.405], [-8.603, -8.586, 9.8], [-4.353, -0.053, 9.82], [-8.645, -4.211, 9.894], [-4.312, -4.396, 9.92], [-4.371, -12.941, 10.002], [-4.288, -8.611, 10.006], [-8.557, -6.474, 11.468], [-8.59, -10.8, 11.438], [-4.388, -2.153, 11.532], [-8.685, -2.154, 11.536], [-4.329, -10.774, 11.525], [-4.272, -6.452, 11.573], [-2.096, -5.858, 12.842], [-2.184, -2.778, 12.855], [-6.552, -2.678, 12.922], [-6.406, -5.903, 12.911], [-10.791, -10.906, 12.898], [-6.433, -10.509, 12.999], [-3.944, -0.084, 13.289], [-8.87, -8.485, 13.279], [-7.799, -4.357, 15.04], [-2.034, -4.329, 15.314], [-12.094, -12.17, 15.262], [-4.889, -9.489, 15.453], [-4.919, -4.328, 15.464], [-6.32, -12.182, 15.496], [-3.495, -6.903, 15.634], [-10.673, -9.46, 15.501], [-9.186, -1.789, 15.536], [-7.736, -9.546, 15.756], [-3.472, -1.797, 15.804], [-6.352, -6.916, 15.831], [-6.35, -1.778, 15.916], [-9.26, -12.081, 15.864], [-9.238, -6.845, 15.808], [-7.793, -7.669, 18.531], [-10.687, -7.663, 18.545], [-9.234, -10.262, 18.47], [-4.909, -7.648, 18.679], [-12.135, -10.245, 18.276], [-10.685, -12.842, 18.435], [-6.371, -10.265, 18.574], [-4.946, -12.83, 18.287], [-7.802, -2.453, 18.574], [-7.789, -12.868, 18.798], [-2.04, -2.493, 18.441], [-9.246, -5.033, 18.287], [-4.888, -2.5, 18.731], [-3.472, -5.095, 18.62], [-6.349, -5.029, 18.33]]}, "structure_relaxed_in_r2scan": {"lattice_angstrom": [[-8.638, 0.0, 0.0], [-4.319, -12.957, 0.0], [-3.493, -4.009, 35.448]], "species": ["Cd", "Cd", "Cd", "Cd", "Cd", "Cd", "Cd", "Cd", "Cd", "Cd", "Cd", "Cd", "Cd", "Cd", "Cd", "Cd", "Cd", "Cd", "Cd", "Cd", "Cd", "Cd", "Cd", "As", "As", "As", "As", "As", "As", "In", "In", "In", "In", "In", "In", "As", "As", "As", "As", "As", "As", "In", "In", "In", "In", "In", "In", "As", "As", "As", "As", "As", "As", "In", "In", "In", "In", "In", "In", "As", "As", "As", "As", "As", "As", "In", "In", "In", "In", "In", "In", "As", "As", "As", "As", "As", "As", "In", "In", "In", "In", "In", "In", "As", "As", "As", "As", "As", "As", "In", "In", "In", "In", "In", "In", "As", "As", "As", "As", "As", "As", "In", "In", "In", "In", "In", "In", "As", "As", "As", "As", "As", "As", "Cd", "Cd", "Cd", "Cd", "Cd", "Cd", "Cd", "Cd", "Cd", "Cd", "Cd", "Cd", "Cd", "Cd", "Cd", "Cd", "Cd", "Cd", "Cd", "Cd", "Cd", "Cd", "Cd", "Cd", "Cd", "Cd", "Cd", "Cd", "Cd", "Cd", "Cd", "Cd", "Cd", "Cd", "Cd", "Cd", "Cd", "Cd"], "cartesian_positions_angstrom": [[-4.316, -0.434, -14.445], [-8.644, -8.113, -14.464], [-7.202, -5.536, -14.289], [-2.885, -2.991, -14.242], [-10.072, -5.54, -14.264], [-5.762, -2.988, -14.256], [-10.144, -10.735, -14.228], [-7.189, -10.732, -14.164], [-5.767, -8.13, -14.016], [-2.879, -8.13, -13.994], [-7.196, -0.417, -14.076], [-1.44, -0.414, -14.037], [-4.325, -10.768, -13.679], [-8.636, -3.08, -13.559], [-4.318, -5.44, -13.479], [-8.636, -12.271, -11.751], [-8.635, -9.393, -11.783], [-6.213, -6.458, -11.47], [-2.46, -6.454, -11.443], [-1.843, -2.191, -11.471], [-6.819, -2.191, -11.476], [-11.504, -10.83, -11.232], [-5.758, -10.808, -11.204], [-6.473, -4.321, -10.004], [-2.157, -4.318, -9.987], [-6.515, -8.583, -9.964], [-10.745, -8.603, -9.984], [-2.188, -0.068, -9.956], [-6.45, -0.079, -9.96], [-4.318, -4.297, -8.482], [-8.631, -4.363, -8.482], [-4.318, -8.596, -8.395], [-8.636, -0.054, -8.376], [-8.633, -8.6, -8.337], [-4.319, -0.055, -8.343], [-8.638, -6.445, -6.848], [-8.637, -2.222, -6.875], [-4.317, -6.435, -6.882], [-4.32, -2.208, -6.849], [-8.638, -10.806, -6.878], [-4.316, -10.797, -6.904], [-6.478, -10.797, -5.344], [-6.478, -6.478, -5.344], [-10.797, -10.797, -5.344], [-2.16, -6.478, -5.344], [-2.16, -2.16, -5.344], [-6.478, -2.16, -5.344], [-6.478, -8.638, -3.818], [-6.478, -4.319, -3.818], [-10.797, -8.638, -3.818], [-2.16, -4.319, -3.818], [-2.16, 0.0, -3.818], [-6.478, 0.0, -3.818], [0.0, 0.0, -2.29], [-4.319, -8.638, -2.29], [-4.319, 0.0, -2.29], [-8.638, -8.638, -2.29], [-8.638, -4.319, -2.29], [-4.319, -4.319, -2.29], [-4.319, -10.797, -0.764], [-4.319, -6.478, -0.764], [-8.638, -10.797, -0.764], [-8.638, -6.478, -0.764], [-8.638, -2.16, -0.764], [-4.319, -2.16, -0.764], [-6.478, -2.16, 0.764], [-10.797, -10.797, 0.764], [-2.16, -2.16, 0.764], [-6.478, -10.797, 0.764], [-6.478, -6.478, 0.764], [-10.797, -6.478, 0.764], [-6.478, 0.0, 2.29], [-10.797, -8.638, 2.29], [-2.16, 0.0, 2.29], [-6.478, -8.638, 2.29], [-6.478, -4.319, 2.29], [-2.16, -4.319, 2.29], [-4.319, -4.319, 3.818], [-4.319, 0.0, 3.818], [-8.638, -4.319, 3.818], [0.0, 0.0, 3.818], [-4.319, -8.638, 3.818], [-8.638, -8.638, 3.818], [-4.319, -2.16, 5.344], [-8.638, -10.797, 5.344], [-8.638, -2.16, 5.344], [-4.319, -10.797, 5.344], [-4.319, -6.478, 5.344], [-8.638, -6.478, 5.344], [-2.161, -6.464, 6.873], [-2.159, -2.156, 6.873], [-6.474, -6.472, 6.876], [-6.48, -2.144, 6.878], [-10.801, -10.788, 6.872], [-6.475, -10.794, 6.872], [-2.163, -4.309, 8.41], [-6.399, -8.634, 8.391], [-2.148, 0.002, 8.394], [-6.469, -4.307, 8.402], [-6.549, 0.019, 8.403], [-10.821, -8.621, 8.39], [-8.608, -8.587, 9.813], [-4.348, -0.031, 9.847], [-8.632, -4.21, 9.927], [-4.318, -4.393, 9.954], [-4.36, -12.925, 10.012], [-4.284, -8.614, 10.021], [-8.558, -6.482, 11.451], [-8.587, -10.767, 11.426], [-4.395, -2.126, 11.523], [-8.66, -2.12, 11.534], [-4.292, -10.769, 11.546], [-4.303, -6.472, 11.58], [-2.107, -5.82, 12.82], [-2.171, -2.82, 12.828], [-6.542, -2.774, 12.928], [-6.437, -5.836, 12.936], [-10.755, -10.96, 12.976], [-6.425, -10.541, 13.02], [-3.876, -0.089, 13.308], [-8.906, -8.481, 13.32], [-7.794, -4.342, 15.095], [-2.05, -4.313, 15.251], [-12.111, -12.146, 15.34], [-4.895, -9.473, 15.458], [-4.91, -4.306, 15.531], [-6.339, -12.165, 15.501], [-3.497, -6.87, 15.636], [-10.677, -9.445, 15.556], [-9.211, -1.784, 15.501], [-7.748, -9.531, 15.828], [-3.484, -1.78, 15.884], [-6.345, -6.916, 15.852], [-6.376, -1.761, 15.949], [-9.27, -12.088, 15.864], [-9.24, -6.826, 15.816], [-7.807, -7.686, 18.465], [-10.695, -7.685, 18.513], [-9.241, -10.279, 18.468], [-4.903, -7.662, 18.649], [-12.155, -10.275, 18.254], [-10.678, -12.856, 18.413], [-6.385, -10.29, 18.586], [-4.966, -12.874, 18.243], [-7.829, -2.472, 18.61], [-7.792, -12.899, 18.791], [-2.06, -2.534, 18.438], [-9.266, -5.065, 18.309], [-4.887, -2.518, 18.691], [-3.476, -5.133, 18.703], [-6.344, -5.038, 18.248]]}}, {"contact_face": "(10-10)", "contact_strains_percent": [5.7, 3.0], "area_angstrom2": 37.3, "formula": "As16Cd20In14", "electron_barrier_eV": -0.05, "hole_barrier_eV": 0.3, "interface_energy_J_per_m2": 0.49, "k_mesh": [4, 4, 1], "largest_force_eV_per_angstrom": 0.1, "relaxation_settled": true, "thickest_mixed_layer_angstrom": 0.0, "contact_atoms": 20, "contact_atoms_over_3.6_angstrom_from_the_semiconductors": 13, "structure_from_the_learned_potential": {"lattice_angstrom": [[4.319, 4.319, 0.0], [-4.319, 4.319, 0.0], [1.532, -0.617, 35.811]], "species": ["Cd", "Cd", "Cd", "Cd", "Cd", "Cd", "As", "As", "In", "In", "As", "As", "In", "In", "As", "As", "In", "In", "As", "As", "In", "In", "As", "As", "In", "In", "As", "As", "In", "In", "As", "As", "In", "In", "As", "As", "Cd", "Cd", "Cd", "Cd", "Cd", "Cd", "Cd", "Cd", "Cd", "Cd", "Cd", "Cd", "Cd", "Cd"], "cartesian_positions_angstrom": [[1.566, 4.368, -13.47], [-0.113, 6.97, -13.431], [0.094, 1.534, -13.465], [-1.608, 4.174, -13.399], [2.181, 6.453, -11.377], [2.154, 2.152, -11.364], [-2.151, 4.301, -9.936], [2.152, 4.31, -9.926], [4.322, 4.312, -8.402], [-0.003, 4.317, -8.39], [0.002, 2.152, -6.874], [0.0, 6.477, -6.872], [-2.16, 2.16, -5.344], [2.16, 2.16, -5.344], [-2.16, 4.319, -3.818], [2.16, 4.319, -3.818], [4.319, 4.319, -2.29], [0.0, 4.319, -2.29], [0.0, 2.16, -0.764], [0.0, 6.478, -0.764], [-2.16, 2.16, 0.764], [2.16, 2.16, 0.764], [-2.16, 4.319, 2.29], [2.16, 4.319, 2.29], [4.319, 4.319, 3.818], [0.0, 4.319, 3.818], [0.0, 2.16, 5.344], [0.0, 6.478, 5.344], [2.159, 6.481, 6.871], [-2.161, 6.485, 6.869], [-2.163, 4.324, 8.396], [2.162, 4.321, 8.402], [-0.005, 4.332, 9.913], [0.001, 8.649, 9.927], [-0.002, 2.178, 11.454], [0.008, 6.482, 11.46], [-2.163, 6.469, 12.886], [-2.145, 2.123, 12.904], [-0.079, 2.738, 15.0], [-2.694, 4.421, 14.938], [2.765, 4.22, 14.994], [0.108, 5.886, 14.908], [0.114, 0.948, 17.432], [-2.09, 3.073, 17.46], [0.959, 4.377, 17.447], [-1.19, 6.581, 17.448], [-1.555, 1.424, 19.856], [-3.745, 3.596, 19.916], [-0.688, 4.922, 19.895], [1.424, 2.681, 19.877]]}, "structure_relaxed_in_r2scan": {"lattice_angstrom": [[4.319, 4.319, 0.0], [-4.319, 4.319, 0.0], [2.059, -0.332, 36.282]], "species": ["Cd", "Cd", "Cd", "Cd", "Cd", "Cd", "As", "As", "In", "In", "As", "As", "In", "In", "As", "As", "In", "In", "As", "As", "In", "In", "As", "As", "In", "In", "As", "As", "In", "In", "As", "As", "In", "In", "As", "As", "Cd", "Cd", "Cd", "Cd", "Cd", "Cd", "Cd", "Cd", "Cd", "Cd", "Cd", "Cd", "Cd", "Cd"], "cartesian_positions_angstrom": [[1.581, 4.409, -13.42], [0.024, 7.134, -13.508], [0.064, 1.56, -13.544], [-1.493, 4.338, -13.376], [2.222, 6.494, -11.354], [2.171, 2.165, -11.352], [-2.147, 4.326, -9.897], [2.157, 4.328, -9.913], [4.324, 4.314, -8.383], [0.004, 4.317, -8.372], [0.001, 2.153, -6.859], [0.001, 6.479, -6.857], [-2.16, 2.16, -5.344], [2.16, 2.16, -5.344], [-2.16, 4.319, -3.818], [2.16, 4.319, -3.818], [4.319, 4.319, -2.29], [0.0, 4.319, -2.29], [0.0, 2.16, -0.764], [0.0, 6.478, -0.764], [-2.16, 2.16, 0.764], [2.16, 2.16, 0.764], [-2.16, 4.319, 2.29], [2.16, 4.319, 2.29], [4.319, 4.319, 3.818], [0.0, 4.319, 3.818], [0.0, 2.16, 5.344], [0.0, 6.478, 5.344], [2.159, 6.469, 6.851], [-2.162, 6.462, 6.848], [-2.178, 4.306, 8.361], [2.149, 4.301, 8.35], [-0.009, 4.302, 9.855], [-0.022, 8.6, 9.871], [-0.054, 2.14, 11.367], [-0.049, 6.437, 11.403], [-2.253, 6.471, 12.818], [-2.187, 2.233, 12.815], [-0.208, 2.725, 14.972], [-2.953, 4.287, 14.942], [2.579, 4.104, 15.05], [-0.074, 5.778, 14.666], [-0.277, 0.957, 17.438], [-2.001, 3.585, 17.684], [0.998, 3.989, 17.69], [-0.721, 6.598, 17.666], [-1.987, 1.474, 19.938], [-3.592, 4.204, 20.195], [-0.653, 4.434, 20.202], [2.128, 2.9, 20.275]]}}, {"contact_face": "(0001)", "contact_strains_percent": [5.1, -6.8], "area_angstrom2": 111.9, "formula": "As48Cd60In42", "electron_barrier_eV": -0.36, "hole_barrier_eV": 0.61, "interface_energy_J_per_m2": 0.36, "k_mesh": [4, 2, 1], "largest_force_eV_per_angstrom": 0.048, "relaxation_settled": true, "thickest_mixed_layer_angstrom": 0.0, "contact_atoms": 60, "contact_atoms_over_3.6_angstrom_from_the_semiconductors": 41, "structure_from_the_learned_potential": {"lattice_angstrom": [[8.638, 0.0, 0.0], [0.0, 12.957, 0.0], [6.008, 2.033, 35.258]], "species": ["Cd", "Cd", "Cd", "Cd", "Cd", "Cd", "Cd", "Cd", "Cd", "Cd", "Cd", "Cd", "Cd", "Cd", "Cd", "Cd", "Cd", "Cd", "Cd", "Cd", "Cd", "Cd", "Cd", "As", "As", "As", "As", "As", "As", "In", "In", "In", "In", "In", "In", "As", "As", "As", "As", "As", "As", "In", "In", "In", "In", "In", "In", "As", "As", "As", "As", "As", "As", "In", "In", "In", "In", "In", "In", "As", "As", "As", "As", "As", "As", "In", "In", "In", "In", "In", "In", "As", "As", "As", "As", "As", "As", "In", "In", "In", "In", "In", "In", "As", "As", "As", "As", "As", "As", "In", "In", "In", "In", "In", "In", "As", "As", "As", "As", "As", "As", "In", "In", "In", "In", "In", "In", "As", "As", "As", "As", "As", "As", "Cd", "Cd", "Cd", "Cd", "Cd", "Cd", "Cd", "Cd", "Cd", "Cd", "Cd", "Cd", "Cd", "Cd", "Cd", "Cd", "Cd", "Cd", "Cd", "Cd", "Cd", "Cd", "Cd", "Cd", "Cd", "Cd", "Cd", "Cd", "Cd", "Cd", "Cd", "Cd", "Cd", "Cd", "Cd", "Cd", "Cd"], "cartesian_positions_angstrom": [[2.103, 7.872, -14.295], [5.948, 5.55, -14.297], [4.941, 8.173, -15.215], [0.942, 10.477, -14.073], [2.881, 5.11, -14.31], [7.049, 2.714, -14.502], [1.283, 2.588, -14.115], [6.749, 10.534, -14.42], [5.413, 12.999, -13.641], [2.528, 12.981, -13.39], [-0.347, 13.072, -13.684], [3.896, 10.38, -13.61], [4.225, 2.644, -13.5], [-0.839, 7.944, -13.906], [8.679, 5.106, -13.509], [4.542, 7.864, -12.183], [4.434, 4.977, -11.706], [2.173, 10.842, -11.253], [6.356, 2.093, -11.482], [6.288, 10.797, -11.47], [2.165, 2.185, -11.271], [7.241, 6.418, -11.293], [1.679, 6.515, -11.541], [2.141, 8.588, -10.017], [6.526, 4.238, -9.966], [6.464, 8.606, -10.042], [2.189, 4.407, -9.958], [2.17, 12.991, -9.858], [6.475, -0.031, -9.989], [-0.035, 12.951, -8.414], [4.361, 12.929, -8.389], [-0.001, 8.678, -8.43], [8.678, 4.327, -8.343], [4.307, 8.601, -8.432], [4.348, 4.307, -8.345], [4.326, 2.132, -6.87], [4.325, 6.478, -6.874], [4.323, 10.759, -6.892], [-0.0, 2.146, -6.878], [-0.005, 6.515, -6.889], [-0.006, 10.806, -6.881], [6.478, 10.797, -5.344], [6.478, 2.16, -5.344], [6.478, 6.478, -5.344], [2.16, 10.797, -5.344], [2.16, 2.16, -5.344], [2.16, 6.478, -5.344], [6.478, 0.0, -3.818], [6.478, 4.319, -3.818], [6.478, 8.638, -3.818], [2.16, 0.0, -3.818], [2.16, 4.319, -3.818], [2.16, 8.638, -3.818], [0.0, 8.638, -2.29], [0.0, 0.0, -2.29], [0.0, 4.319, -2.29], [4.319, 8.638, -2.29], [4.319, 0.0, -2.29], [4.319, 4.319, -2.29], [0.0, 10.797, -0.764], [0.0, 2.16, -0.764], [0.0, 6.478, -0.764], [4.319, 10.797, -0.764], [4.319, 2.16, -0.764], [4.319, 6.478, -0.764], [2.16, 6.478, 0.764], [2.16, 10.797, 0.764], [2.16, 2.16, 0.764], [6.478, 6.478, 0.764], [6.478, 10.797, 0.764], [6.478, 2.16, 0.764], [2.16, 8.638, 2.29], [2.16, 0.0, 2.29], [2.16, 4.319, 2.29], [6.478, 8.638, 2.29], [6.478, 0.0, 2.29], [6.478, 4.319, 2.29], [4.319, 4.319, 3.818], [4.319, 8.638, 3.818], [4.319, 0.0, 3.818], [0.0, 4.319, 3.818], [0.0, 8.638, 3.818], [0.0, 0.0, 3.818], [4.319, 6.478, 5.344], [4.319, 10.797, 5.344], [4.319, 2.16, 5.344], [0.0, 6.478, 5.344], [0.0, 10.797, 5.344], [0.0, 2.16, 5.344], [6.474, 2.174, 6.858], [6.473, 6.467, 6.857], [6.471, 10.816, 6.862], [2.162, 2.158, 6.866], [2.163, 6.467, 6.859], [2.165, 10.829, 6.863], [6.404, 8.63, 8.376], [2.22, 8.64, 8.369], [2.177, 12.973, 8.426], [6.463, 12.981, 8.394], [2.184, 4.318, 8.418], [6.462, 4.325, 8.424], [-0.004, 8.646, 9.722], [8.622, 0.03, 9.888], [8.645, 4.195, 9.888], [4.34, 0.027, 9.962], [4.322, 4.299, 9.983], [4.306, 8.678, 10.004], [-0.073, 10.741, 11.351], [8.65, 6.512, 11.378], [4.317, 2.165, 11.557], [8.637, 2.114, 11.565], [4.332, 10.847, 11.519], [4.287, 6.489, 11.558], [6.5, 10.969, 12.92], [6.544, 5.96, 12.79], [2.071, 5.708, 12.772], [2.078, 11.131, 12.724], [2.152, 2.407, 12.995], [6.488, 2.416, 12.981], [8.869, 8.432, 13.338], [0.149, 12.917, 14.346], [8.706, 4.398, 14.766], [5.093, 9.626, 15.465], [4.38, 1.926, 15.101], [5.969, 12.46, 15.385], [4.148, 7.113, 14.477], [2.956, 4.482, 15.25], [3.004, 12.356, 15.147], [5.853, 4.525, 15.251], [6.996, 7.296, 15.57], [2.25, 9.433, 15.135], [1.314, 6.787, 16.052], [7.946, 10.118, 15.543], [1.529, 1.983, 16.12], [7.302, 2.046, 15.96], [8.915, 8.693, 18.249], [1.125, 11.44, 17.349], [8.195, 0.764, 18.633], [9.367, 3.357, 18.984], [2.157, 5.826, 18.855], [3.219, 8.392, 17.826], [4.092, 11.177, 17.851], [2.417, 0.676, 18.72], [3.568, 3.295, 18.035], [4.882, 5.967, 17.682], [5.998, 8.441, 18.717], [6.967, 11.143, 18.297], [5.326, 0.819, 18.23], [6.437, 3.45, 18.506], [7.865, 5.904, 18.132]]}, "structure_relaxed_in_r2scan": {"lattice_angstrom": [[8.638, 0.0, 0.0], [0.0, 12.957, 0.0], [5.968, 2.096, 35.271]], "species": ["Cd", "Cd", "Cd", "Cd", "Cd", "Cd", "Cd", "Cd", "Cd", "Cd", "Cd", "Cd", "Cd", "Cd", "Cd", "Cd", "Cd", "Cd", "Cd", "Cd", "Cd", "Cd", "Cd", "As", "As", "As", "As", "As", "As", "In", "In", "In", "In", "In", "In", "As", "As", "As", "As", "As", "As", "In", "In", "In", "In", "In", "In", "As", "As", "As", "As", "As", "As", "In", "In", "In", "In", "In", "In", "As", "As", "As", "As", "As", "As", "In", "In", "In", "In", "In", "In", "As", "As", "As", "As", "As", "As", "In", "In", "In", "In", "In", "In", "As", "As", "As", "As", "As", "As", "In", "In", "In", "In", "In", "In", "As", "As", "As", "As", "As", "As", "In", "In", "In", "In", "In", "In", "As", "As", "As", "As", "As", "As", "Cd", "Cd", "Cd", "Cd", "Cd", "Cd", "Cd", "Cd", "Cd", "Cd", "Cd", "Cd", "Cd", "Cd", "Cd", "Cd", "Cd", "Cd", "Cd", "Cd", "Cd", "Cd", "Cd", "Cd", "Cd", "Cd", "Cd", "Cd", "Cd", "Cd", "Cd", "Cd", "Cd", "Cd", "Cd", "Cd", "Cd"], "cartesian_positions_angstrom": [[2.125, 7.871, -14.411], [5.994, 5.56, -14.347], [4.979, 8.206, -15.268], [0.983, 10.466, -14.151], [2.942, 5.129, -14.328], [7.083, 2.714, -14.433], [1.304, 2.584, -14.132], [6.792, 10.531, -14.368], [5.451, 13.011, -13.549], [2.525, 12.972, -13.35], [-0.321, 13.06, -14.032], [3.951, 10.396, -13.597], [4.24, 2.666, -13.443], [-0.797, 7.936, -14.02], [8.735, 5.127, -13.604], [4.489, 7.854, -12.221], [4.404, 4.998, -11.694], [2.21, 10.813, -11.312], [6.163, 2.132, -11.379], [6.129, 10.787, -11.449], [2.16, 2.22, -11.284], [7.199, 6.414, -11.405], [1.593, 6.505, -11.555], [2.146, 8.58, -10.025], [6.538, 4.283, -9.919], [6.49, 8.599, -10.044], [2.175, 4.425, -9.927], [2.161, 12.983, -9.906], [6.465, -0.035, -9.988], [-0.029, 12.962, -8.442], [4.345, 12.933, -8.411], [0.006, 8.684, -8.438], [8.678, 4.332, -8.324], [4.33, 8.596, -8.464], [4.353, 4.312, -8.345], [4.321, 2.129, -6.863], [4.322, 6.489, -6.866], [4.318, 10.756, -6.896], [-0.001, 2.14, -6.865], [-0.002, 6.529, -6.874], [-0.004, 10.819, -6.879], [6.478, 10.797, -5.344], [6.478, 2.16, -5.344], [6.478, 6.478, -5.344], [2.16, 10.797, -5.344], [2.16, 2.16, -5.344], [2.16, 6.478, -5.344], [6.478, 0.0, -3.818], [6.478, 4.319, -3.818], [6.478, 8.638, -3.818], [2.16, 0.0, -3.818], [2.16, 4.319, -3.818], [2.16, 8.638, -3.818], [0.0, 8.638, -2.29], [0.0, 0.0, -2.29], [0.0, 4.319, -2.29], [4.319, 8.638, -2.29], [4.319, 0.0, -2.29], [4.319, 4.319, -2.29], [0.0, 10.797, -0.764], [0.0, 2.16, -0.764], [0.0, 6.478, -0.764], [4.319, 10.797, -0.764], [4.319, 2.16, -0.764], [4.319, 6.478, -0.764], [2.16, 6.478, 0.764], [2.16, 10.797, 0.764], [2.16, 2.16, 0.764], [6.478, 6.478, 0.764], [6.478, 10.797, 0.764], [6.478, 2.16, 0.764], [2.16, 8.638, 2.29], [2.16, 0.0, 2.29], [2.16, 4.319, 2.29], [6.478, 8.638, 2.29], [6.478, 0.0, 2.29], [6.478, 4.319, 2.29], [4.319, 4.319, 3.818], [4.319, 8.638, 3.818], [4.319, 0.0, 3.818], [0.0, 4.319, 3.818], [0.0, 8.638, 3.818], [0.0, 0.0, 3.818], [4.319, 6.478, 5.344], [4.319, 10.797, 5.344], [4.319, 2.16, 5.344], [0.0, 6.478, 5.344], [0.0, 10.797, 5.344], [0.0, 2.16, 5.344], [6.473, 2.172, 6.873], [6.473, 6.457, 6.864], [6.473, 10.804, 6.868], [2.166, 2.159, 6.885], [2.165, 6.466, 6.877], [2.165, 10.817, 6.877], [6.395, 8.619, 8.361], [2.225, 8.637, 8.382], [2.183, 12.968, 8.429], [6.452, 12.971, 8.388], [2.193, 4.317, 8.44], [6.465, 4.32, 8.436], [-0.017, 8.632, 9.73], [8.616, -0.004, 9.889], [8.646, 4.189, 9.928], [4.342, -0.022, 9.993], [4.335, 4.293, 10.034], [4.32, 8.665, 10.032], [-0.094, 10.72, 11.336], [8.638, 6.527, 11.391], [4.329, 2.128, 11.57], [8.638, 2.073, 11.569], [4.332, 10.81, 11.562], [4.329, 6.498, 11.598], [6.519, 11.041, 12.96], [6.572, 5.92, 12.877], [2.078, 5.691, 12.773], [2.042, 11.122, 12.747], [2.144, 2.681, 12.918], [6.506, 2.593, 12.968], [8.901, 8.401, 13.388], [0.142, 12.984, 14.217], [8.679, 4.397, 14.729], [5.105, 9.607, 15.422], [4.346, 1.879, 14.933], [5.948, 12.469, 15.421], [4.118, 7.063, 14.567], [2.915, 4.428, 15.263], [2.98, 12.351, 15.102], [5.817, 4.478, 15.286], [7.007, 7.286, 15.686], [2.233, 9.422, 15.249], [1.325, 6.722, 16.168], [7.968, 10.135, 15.526], [1.526, 1.93, 16.144], [7.304, 2.014, 15.967], [8.942, 8.758, 18.195], [1.135, 11.503, 17.3], [8.211, 0.799, 18.612], [9.406, 3.337, 19.18], [2.22, 5.796, 18.944], [3.235, 8.383, 17.874], [4.07, 11.191, 17.75], [2.426, 0.667, 18.796], [3.535, 3.281, 17.996], [4.913, 5.93, 17.679], [6.024, 8.442, 18.73], [6.959, 11.19, 18.209], [5.332, 0.809, 18.226], [6.47, 3.49, 18.431], [7.934, 5.931, 18.227]]}}], "notes_on_the_results": {"notes": ["in cells 1, 2, 3 and 4 the two interfaces together are rich in the semiconductor's anions, as the search could choose among a face's endings and add atoms; a real contact with fewer to draw on could have another barrier", "at electron barriers under 0.11 eV the Fermi level is inside r²SCAN's own conduction band, whose electrons may hold the barrier up", "the search could add or remove atoms at the chemical potentials given, as if from a reservoir, and the interface energy includes what that gained; had the two crystals been their only source, with pure elements left over, the same cells would give 0.57 J/m², or less if those elements reacted in turn", "in cell 3 the thin contact has sheared, changed its structure or lost its order, as most atoms in its middle have left its crystal's sites, and the interface energy includes what that gained"]}, "run_times": ["structure search with the learned potential PET-MAD, 4 runs (50 to 151 atoms): 399 to 1,047 s each on 16 vCPUs (AMD EPYC, Intel Xeon).", "r²SCAN relaxation in our DFT code, 4 runs (50 to 151 atoms): 87 to 509 s each on 16 vCPUs (AMD EPYC, Intel Xeon).", "r²SCAN single point in our DFT code (131 atoms): 674 s on 16 vCPUs (AMD EPYC).", "r²SCAN single point in our DFT code, 2 runs (150 to 151 atoms): 143 to 257 s each on 60 vCPUs (AMD EPYC, Intel Xeon).", "r²SCAN single point in our DFT code (50 atoms): 47 s on 16 vCPUs (AMD EPYC)."]}